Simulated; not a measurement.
{"formula": "Y3Al5O12", "space_group": "Ia-3d", "property": "surface energy and band edges", "of": {"face": "(1 0 0)", "terminations": ["half a plane of YAl, with 2 O at 0.29 Å beneath it as cut", "half a plane of YAl, with 2 O at 0.29 Å beneath it as cut"]}, "method": {"name": "r²SCAN on a slab, with HSE06 for the band edges that are marked so", "program": "dft", "known_error": "In our tests on ten faces, ionisation energies were on average 0.4 eV off in HSE06 and 0.8 in r²SCAN, and up to 1.1 and 1.7 too low (MgO), and seven faces' affinities 0.3 and 0.4 eV off on average, and up to 0.9 and 1.2; the surface energy is untested."}, "notes": ["The band edges are the crystal's own, and leave out the face's states in the gap, which either side may hold.", "The cut leaves half of one plane on each side, and a face that ends in a whole plane can have very different values.", "The cut breaks 11.1 Y–O (2.31 to 2.44 Å) and 8.3 Al–O (1.77 to 1.92 Å) bonds per nm², for the two new faces together.", "The slab's two sides end in the same planes, but their atoms may lie differently, so its energy and stress are their means, and any pair of numbers has one for each.", "The slab is bare and stoichiometric. A learned potential (PET-OMat) chose its cut and starting positions, from which r²SCAN relaxed it, with its middle held. A reconstruction may have been missed.", "The remaining notes are on the crystal's structure and ground state.", "The gap in r²SCAN is typically 20 to 30% too narrow, by our tests."], "caution": "Some of these results are doubtful; see the notes after them.", "values": {"mean_surface_energy_J_per_m2": 1.8, "ionisation_energy_eV": [6.89, 6.82], "electron_affinity_eV": [1.79, 1.72], "ionisation_energy_hse06_eV": [7.63, 7.55], "electron_affinity_hse06_eV": [1.38, 1.29], "filled_surface_states_above_valence_top_eV": 1.59, "empty_surface_states_below_conduction_bottom_eV": 0.76, "mean_tensile_surface_stress_averaged_over_directions_N_per_m": 0.9, "outer_atoms_move_out_from_slab_middle_A": [{"Y": -0.12, "Al": -0.29}, {"Y": -0.19, "Al": -0.2}]}, "structure": {"cell": {"a": 12.01}, "sites": [["Y", "24c", 0.125, 0, 0.25], ["Al", "16a", 0, 0, 0], ["Al", "24d", 0.375, 0, 0.25], ["O", "96h", 0.0307, 0.0504, 0.6489]], "relaxed_in": "r²SCAN", "starting_structure": "a measured one from the Crystallography Open Database", "slab": {"atoms": 240, "thickness_A": 18.0, "surface_cell": {"a": 12.01, "b": 12.01, "gamma": 90.0}}}, "ground_state": {"method": "r²SCAN", "program": "dft", "energy_above_hull_meV_per_atom": 0, "magnetic_order": "none"}, "notes_on_the_results": {"notes": ["Relaxing forms new Al–O bonds of 1.72 Å in place of severed ones.", "It moves O atoms by up to 1.8 Å, so the values are of a face that has rearranged, and may no longer end as it was cut."]}, "run_times": {"this_property": ["The learned potential PET-OMat, first guess at the structure, which DFT may not use (80 atoms): 10 s on 4 vCPUs (AMD EPYC).", "The learned potential PET-OMat, screening and relaxations of candidate slabs, 4 runs: from 11 s (at most 128 atoms) to 9.6 min (at most 200 atoms, 2 faces) on 16 vCPUs, summing to 16 min.", "r²SCAN single point, 11 runs: from 50 s (160 atoms, 1 k-point, cell with vacuum) to 20 min (240 atoms, 4 k-points, cell with vacuum) on 16 vCPUs, summing to 73 min.", "r²SCAN single point, 2 runs (80 atoms): 26 s (16 k-points) and 42 s (12 k-points) on 4 vCPUs (AMD EPYC).", "r²SCAN single point, 3 runs (240 atoms, cell with vacuum): from 68 min to 3.1 h (both of those: 36 k-points) on 32 vCPUs, summing to 5.9 h.", "r²SCAN relaxation in a fixed cell, 4 runs (4 k-points, cell with vacuum): from 9.7 min (160 atoms, 8 steps) to 44 min (240 atoms, 8 steps) on 16 vCPUs (AMD EPYC), summing to 94 min.", "r²SCAN single point with band energies, 2 runs (240 atoms, 4 k-points, bands at 14 k-points, cell with vacuum): 31 to 46 min each on 16 vCPUs.", "r²SCAN single point with band energies (80 atoms, 2×2×2 k-mesh, bands at 1 k-point): 28 s on 4 vCPUs (AMD EPYC).", "HSE06 single point, 2 runs: 4.7 min (80 atoms, 2×2×2 k-mesh) and 6.6 min (160 atoms, 1 k-point, cell with vacuum) on 16 vCPUs (Intel Xeon).", "HSE06 single point (160 atoms, 4 k-points, cell with vacuum): 58 min on 32 vCPUs (Intel Xeon).", "Together these used 294 vCPU-hours.", "These runs were for 4 cuts of its faces together."]}}